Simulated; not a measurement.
{"series": "X–H + H in a bond of the channel → bare X + H₂, in a cell of charge +1 (X is the site's own atom), at the dangling bond that H102 leaves in a stack of HfO₂/SiO₂ on Si(001), and in stacks of the same bonding, by the channel's share of Ge", "what_changes": "the channel's share of Ge", "about": "These values are gathered from the members' own records, and the series may have further members that aren't given here. A pair of members is compared in the methods that have both. The methods disagree on it if two put it in opposite orders, each by more than any stated margin, and it's otherwise too close to tell if one is within that margin. Signs are counted likewise. A percentage is null where the mean size is within the margin. Agreement between methods doesn't show that they're right.", "quantities": [{"quantity": "the barrier from the start, in eV", "methods_and_checks": [{"for": ["0%: a dangling bond on Si, backed by two Si and one O, with Si"], "about": "Plane-wave PAW DFT, with waves that fade out about a cutoff of 510 eV and end at 561, the one k-point (¼, ¼, ¼) and 0.01 eV of Gaussian smearing. A learned potential proposed each route, and r²SCAN and HSE06 each relaxed its ends and its elastic band, unless a member's note says otherwise. The other hybrids are single points on HSE06's path, and the other functionals on r²SCAN's. Each member has its own lowest route, so the partner atoms can differ, as well as what the series changes. A route has a start and an end. Each is this route's own local minimum, with the reactants or the products side by side, and their lowest form can lie well under it. A site alone was relaxed once from the clean stack's structure, with no search for lower forms. Against 10 measured activation energies of H₂'s reaction with dangling bonds and of the H's loss, with zero-point terms, HSE06 was 0.35 eV off on average (16% of their size). That missed our marks, but beat predicting no change between like cases. The others' mean misses were: HISS 0.36 eV (17%), r²SCAN 0.39 eV (18%). At the Si and Ge of a channel, its barriers counted from H₂ in the gas were on average 0.33 eV too low (21%), and its energies to free an H atom 0.48 eV too high (18%). Some of the measured barriers count from H₂ dissolved in the oxide, which could move that first error by 0.1 eV (6%) either way. Those are all in Si, SiGe, SiC or SiO₂, and no other material's, passivant's or step's energy was checked. For HfO₂/SiO₂ on Si(001), the HSE06 barrier for holes from Si into amorphous SiO₂, as a mean over its interfaces, is 0.61 eV (14%) under the median of 4 laboratories' measurements. For HfO₂/SiO₂ on Si(001), the HSE06 barrier for holes from amorphous HfO₂ into amorphous SiO₂, as a mean over its interfaces, is 0.54 eV (53%) under the median of 2 laboratories' measurements. For HfO₂/SiO₂ on Si(001), the HSE06 barrier for electrons from the valence edge of Si into amorphous SiO₂, as a mean over its interfaces, is 0.63 eV (15%) under the median of 2 laboratories' measurements. "}, {"for": ["25%: a dangling bond on Si, backed by one Ge, one O and one Si, with Si₀.₇₅Ge₀.₂₅"], "about": "Plane-wave PAW DFT, with waves that fade out about a cutoff of 510 eV and end at 561, the one k-point (¼, ¼, ¼) and 0.01 eV of Gaussian smearing. A learned potential proposed each route, and r²SCAN and HSE06 each relaxed its ends and its elastic band, unless a member's note says otherwise. The other hybrids are single points on HSE06's path, and the other functionals on r²SCAN's. Each member has its own lowest route, so the partner atoms can differ, as well as what the series changes. A route has a start and an end. Each is this route's own local minimum, with the reactants or the products side by side, and their lowest form can lie well under it. A site alone was relaxed once from the clean stack's structure, with no search for lower forms. Against 10 measured activation energies of H₂'s reaction with dangling bonds and of the H's loss, with zero-point terms, HSE06 was 0.35 eV off on average (16% of their size). That missed our marks, but beat predicting no change between like cases. The others' mean misses were: HISS 0.36 eV (17%), r²SCAN 0.39 eV (18%). At the Si and Ge of a channel, its barriers counted from H₂ in the gas were on average 0.33 eV too low (21%), and its energies to free an H atom 0.48 eV too high (18%). Some of the measured barriers count from H₂ dissolved in the oxide, which could move that first error by 0.1 eV (6%) either way. Those are all in Si, SiGe, SiC or SiO₂, and no other material's, passivant's or step's energy was checked. For HfO₂/SiO₂ on Si₀.₇₅Ge₀.₂₅(001), the HSE06 barrier for holes from amorphous HfO₂ into amorphous SiO₂, as a mean over its interfaces, is 0.54 eV (53%) under the median of 2 laboratories' measurements. "}, {"for": ["50%: a dangling bond on Si, backed by one Ge, one O and one Si, with Si₀.₅Ge₀.₅"], "about": "Plane-wave PAW DFT, with waves that fade out about a cutoff of 510 eV and end at 561, the one k-point (¼, ¼, ¼) and 0.01 eV of Gaussian smearing. A learned potential proposed each route, and r²SCAN and HSE06 each relaxed its ends and its elastic band, unless a member's note says otherwise. The other hybrids are single points on HSE06's path, and the other functionals on r²SCAN's. Each member has its own lowest route, so the partner atoms can differ, as well as what the series changes. A route has a start and an end. Each is this route's own local minimum, with the reactants or the products side by side, and their lowest form can lie well under it. A site alone was relaxed once from the clean stack's structure, with no search for lower forms. Against 10 measured activation energies of H₂'s reaction with dangling bonds and of the H's loss, with zero-point terms, HSE06 was 0.35 eV off on average (16% of their size). That missed our marks, but beat predicting no change between like cases. The others' mean misses were: HISS 0.36 eV (17%), r²SCAN 0.39 eV (18%). At the Si and Ge of a channel, its barriers counted from H₂ in the gas were on average 0.33 eV too low (21%), and its energies to free an H atom 0.48 eV too high (18%). Some of the measured barriers count from H₂ dissolved in the oxide, which could move that first error by 0.1 eV (6%) either way. Those are all in Si, SiGe, SiC or SiO₂, and no other material's, passivant's or step's energy was checked. For HfO₂/SiO₂ on Si₀.₅Ge₀.₅(001), the HSE06 barrier for holes from amorphous HfO₂ into amorphous SiO₂, as a mean over its interfaces, is 0.54 eV (53%) under the median of 2 laboratories' measurements. For HfO₂/SiO₂ on Si₀.₅Ge₀.₅(001), the HSE06 barrier for electrons from Si₀.₅Ge₀.₅ into amorphous SiO₂, as a mean over its interfaces, is 0.75 eV (24%) under one laboratory's measurement. "}], "members": [{"member": "0%: a dangling bond on Si, backed by two Si and one O, with Si", "note": "In r²SCAN another route's start, with the reactants placed otherwise, lies 0.30 eV under this one's, so the barrier from there is that much higher.", "HSE06": 0.91, "HISS": 1.06, "r²SCAN": 0.89}, {"member": "25%: a dangling bond on Si, backed by one Ge, one O and one Si, with Si₀.₇₅Ge₀.₂₅", "HSE06": 0.85, "HISS": 0.98, "r²SCAN": 0.83}, {"member": "50%: a dangling bond on Si, backed by one Ge, one O and one Si, with Si₀.₅Ge₀.₅", "HSE06": 0.82, "HISS": 0.96, "r²SCAN": 0.79}], "agreement": {"margin": 0.05, "all methods": {"on_each_member's_sign": {"agree": 3, "disagree": 0}, "on_each_pair's_order": {"agree": 2, "disagree": 0, "too_close_to_tell": 1}}, "HISS against HSE06": {"on_each_member's_sign": {"agree": 3, "disagree": 0}, "on_each_pair's_order": {"agree": 2, "disagree": 0, "too_close_to_tell": 1}, "mean_difference": 0.14, "mean_absolute_difference_as_percent_of_the_mean_size": 16.3, "mean_absolute_difference_in_changes_between_members_as_percent_of_their_mean_size": 22.2}, "r²SCAN against HSE06": {"on_each_member's_sign": {"agree": 3, "disagree": 0}, "on_each_pair's_order": {"agree": 2, "disagree": 0, "too_close_to_tell": 1}, "mean_difference": -0.0233, "mean_absolute_difference_as_percent_of_the_mean_size": 2.7, "mean_absolute_difference_in_changes_between_members_as_percent_of_their_mean_size": 11.1}}}, {"quantity": "the reverse barrier, in eV", "methods_and_checks": [{"for": ["0%: a dangling bond on Si, backed by two Si and one O, with Si"], "about": "Plane-wave PAW DFT, with waves that fade out about a cutoff of 510 eV and end at 561, the one k-point (¼, ¼, ¼) and 0.01 eV of Gaussian smearing. A learned potential proposed each route, and r²SCAN and HSE06 each relaxed its ends and its elastic band, unless a member's note says otherwise. The other hybrids are single points on HSE06's path, and the other functionals on r²SCAN's. Each member has its own lowest route, so the partner atoms can differ, as well as what the series changes. A route has a start and an end. Each is this route's own local minimum, with the reactants or the products side by side, and their lowest form can lie well under it. A site alone was relaxed once from the clean stack's structure, with no search for lower forms. Against 10 measured activation energies of H₂'s reaction with dangling bonds and of the H's loss, with zero-point terms, HSE06 was 0.35 eV off on average (16% of their size). That missed our marks, but beat predicting no change between like cases. The others' mean misses were: HISS 0.36 eV (17%), r²SCAN 0.39 eV (18%). At the Si and Ge of a channel, its barriers counted from H₂ in the gas were on average 0.33 eV too low (21%), and its energies to free an H atom 0.48 eV too high (18%). Some of the measured barriers count from H₂ dissolved in the oxide, which could move that first error by 0.1 eV (6%) either way. Those are all in Si, SiGe, SiC or SiO₂, and no other material's, passivant's or step's energy was checked. For HfO₂/SiO₂ on Si(001), the HSE06 barrier for holes from Si into amorphous SiO₂, as a mean over its interfaces, is 0.61 eV (14%) under the median of 4 laboratories' measurements. For HfO₂/SiO₂ on Si(001), the HSE06 barrier for holes from amorphous HfO₂ into amorphous SiO₂, as a mean over its interfaces, is 0.54 eV (53%) under the median of 2 laboratories' measurements. For HfO₂/SiO₂ on Si(001), the HSE06 barrier for electrons from the valence edge of Si into amorphous SiO₂, as a mean over its interfaces, is 0.63 eV (15%) under the median of 2 laboratories' measurements. "}, {"for": ["25%: a dangling bond on Si, backed by one Ge, one O and one Si, with Si₀.₇₅Ge₀.₂₅"], "about": "Plane-wave PAW DFT, with waves that fade out about a cutoff of 510 eV and end at 561, the one k-point (¼, ¼, ¼) and 0.01 eV of Gaussian smearing. A learned potential proposed each route, and r²SCAN and HSE06 each relaxed its ends and its elastic band, unless a member's note says otherwise. The other hybrids are single points on HSE06's path, and the other functionals on r²SCAN's. Each member has its own lowest route, so the partner atoms can differ, as well as what the series changes. A route has a start and an end. Each is this route's own local minimum, with the reactants or the products side by side, and their lowest form can lie well under it. A site alone was relaxed once from the clean stack's structure, with no search for lower forms. Against 10 measured activation energies of H₂'s reaction with dangling bonds and of the H's loss, with zero-point terms, HSE06 was 0.35 eV off on average (16% of their size). That missed our marks, but beat predicting no change between like cases. The others' mean misses were: HISS 0.36 eV (17%), r²SCAN 0.39 eV (18%). At the Si and Ge of a channel, its barriers counted from H₂ in the gas were on average 0.33 eV too low (21%), and its energies to free an H atom 0.48 eV too high (18%). Some of the measured barriers count from H₂ dissolved in the oxide, which could move that first error by 0.1 eV (6%) either way. Those are all in Si, SiGe, SiC or SiO₂, and no other material's, passivant's or step's energy was checked. For HfO₂/SiO₂ on Si₀.₇₅Ge₀.₂₅(001), the HSE06 barrier for holes from amorphous HfO₂ into amorphous SiO₂, as a mean over its interfaces, is 0.54 eV (53%) under the median of 2 laboratories' measurements. "}, {"for": ["50%: a dangling bond on Si, backed by one Ge, one O and one Si, with Si₀.₅Ge₀.₅"], "about": "Plane-wave PAW DFT, with waves that fade out about a cutoff of 510 eV and end at 561, the one k-point (¼, ¼, ¼) and 0.01 eV of Gaussian smearing. A learned potential proposed each route, and r²SCAN and HSE06 each relaxed its ends and its elastic band, unless a member's note says otherwise. The other hybrids are single points on HSE06's path, and the other functionals on r²SCAN's. Each member has its own lowest route, so the partner atoms can differ, as well as what the series changes. A route has a start and an end. Each is this route's own local minimum, with the reactants or the products side by side, and their lowest form can lie well under it. A site alone was relaxed once from the clean stack's structure, with no search for lower forms. Against 10 measured activation energies of H₂'s reaction with dangling bonds and of the H's loss, with zero-point terms, HSE06 was 0.35 eV off on average (16% of their size). That missed our marks, but beat predicting no change between like cases. The others' mean misses were: HISS 0.36 eV (17%), r²SCAN 0.39 eV (18%). At the Si and Ge of a channel, its barriers counted from H₂ in the gas were on average 0.33 eV too low (21%), and its energies to free an H atom 0.48 eV too high (18%). Some of the measured barriers count from H₂ dissolved in the oxide, which could move that first error by 0.1 eV (6%) either way. Those are all in Si, SiGe, SiC or SiO₂, and no other material's, passivant's or step's energy was checked. For HfO₂/SiO₂ on Si₀.₅Ge₀.₅(001), the HSE06 barrier for holes from amorphous HfO₂ into amorphous SiO₂, as a mean over its interfaces, is 0.54 eV (53%) under the median of 2 laboratories' measurements. For HfO₂/SiO₂ on Si₀.₅Ge₀.₅(001), the HSE06 barrier for electrons from Si₀.₅Ge₀.₅ into amorphous SiO₂, as a mean over its interfaces, is 0.75 eV (24%) under one laboratory's measurement. "}], "members": [{"member": "0%: a dangling bond on Si, backed by two Si and one O, with Si", "note": "In r²SCAN another route's start, with the reactants placed otherwise, lies 0.30 eV under this one's, so the barrier from there is that much higher.", "HSE06": 0.72, "HISS": 0.78, "r²SCAN": 0.71}, {"member": "25%: a dangling bond on Si, backed by one Ge, one O and one Si, with Si₀.₇₅Ge₀.₂₅", "HSE06": 0.76, "HISS": 0.81, "r²SCAN": 0.75}, {"member": "50%: a dangling bond on Si, backed by one Ge, one O and one Si, with Si₀.₅Ge₀.₅", "HSE06": 0.73, "HISS": 0.78, "r²SCAN": 0.72}], "agreement": {"margin": 0.05, "all methods": {"on_each_member's_sign": {"agree": 3, "disagree": 0}, "on_each_pair's_order": {"agree": 0, "disagree": 0, "too_close_to_tell": 3}}, "HISS against HSE06": {"on_each_member's_sign": {"agree": 3, "disagree": 0}, "on_each_pair's_order": {"agree": 0, "disagree": 0, "too_close_to_tell": 3}, "mean_difference": 0.0533, "mean_absolute_difference_as_percent_of_the_mean_size": 7.2, "mean_absolute_difference_in_changes_between_members_as_percent_of_their_mean_size": null}, "r²SCAN against HSE06": {"on_each_member's_sign": {"agree": 3, "disagree": 0}, "on_each_pair's_order": {"agree": 0, "disagree": 0, "too_close_to_tell": 3}, "mean_difference": -0.01, "mean_absolute_difference_as_percent_of_the_mean_size": 1.4, "mean_absolute_difference_in_changes_between_members_as_percent_of_their_mean_size": null}}}, {"quantity": "the reaction energy, in eV", "methods_and_checks": [{"for": ["0%: a dangling bond on Si, backed by two Si and one O, with Si"], "about": "Plane-wave PAW DFT, with waves that fade out about a cutoff of 510 eV and end at 561, the one k-point (¼, ¼, ¼) and 0.01 eV of Gaussian smearing. A learned potential proposed each route, and r²SCAN and HSE06 each relaxed its ends and its elastic band, unless a member's note says otherwise. The other hybrids are single points on HSE06's path, and the other functionals on r²SCAN's. Each member has its own lowest route, so the partner atoms can differ, as well as what the series changes. A route has a start and an end. Each is this route's own local minimum, with the reactants or the products side by side, and their lowest form can lie well under it. A site alone was relaxed once from the clean stack's structure, with no search for lower forms. Against 10 measured activation energies of H₂'s reaction with dangling bonds and of the H's loss, with zero-point terms, HSE06 was 0.35 eV off on average (16% of their size). That missed our marks, but beat predicting no change between like cases. The others' mean misses were: HISS 0.36 eV (17%), r²SCAN 0.39 eV (18%). At the Si and Ge of a channel, its barriers counted from H₂ in the gas were on average 0.33 eV too low (21%), and its energies to free an H atom 0.48 eV too high (18%). Some of the measured barriers count from H₂ dissolved in the oxide, which could move that first error by 0.1 eV (6%) either way. Those are all in Si, SiGe, SiC or SiO₂, and no other material's, passivant's or step's energy was checked. For HfO₂/SiO₂ on Si(001), the HSE06 barrier for holes from Si into amorphous SiO₂, as a mean over its interfaces, is 0.61 eV (14%) under the median of 4 laboratories' measurements. For HfO₂/SiO₂ on Si(001), the HSE06 barrier for holes from amorphous HfO₂ into amorphous SiO₂, as a mean over its interfaces, is 0.54 eV (53%) under the median of 2 laboratories' measurements. For HfO₂/SiO₂ on Si(001), the HSE06 barrier for electrons from the valence edge of Si into amorphous SiO₂, as a mean over its interfaces, is 0.63 eV (15%) under the median of 2 laboratories' measurements. "}, {"for": ["25%: a dangling bond on Si, backed by one Ge, one O and one Si, with Si₀.₇₅Ge₀.₂₅"], "about": "Plane-wave PAW DFT, with waves that fade out about a cutoff of 510 eV and end at 561, the one k-point (¼, ¼, ¼) and 0.01 eV of Gaussian smearing. A learned potential proposed each route, and r²SCAN and HSE06 each relaxed its ends and its elastic band, unless a member's note says otherwise. The other hybrids are single points on HSE06's path, and the other functionals on r²SCAN's. Each member has its own lowest route, so the partner atoms can differ, as well as what the series changes. A route has a start and an end. Each is this route's own local minimum, with the reactants or the products side by side, and their lowest form can lie well under it. A site alone was relaxed once from the clean stack's structure, with no search for lower forms. Against 10 measured activation energies of H₂'s reaction with dangling bonds and of the H's loss, with zero-point terms, HSE06 was 0.35 eV off on average (16% of their size). That missed our marks, but beat predicting no change between like cases. The others' mean misses were: HISS 0.36 eV (17%), r²SCAN 0.39 eV (18%). At the Si and Ge of a channel, its barriers counted from H₂ in the gas were on average 0.33 eV too low (21%), and its energies to free an H atom 0.48 eV too high (18%). Some of the measured barriers count from H₂ dissolved in the oxide, which could move that first error by 0.1 eV (6%) either way. Those are all in Si, SiGe, SiC or SiO₂, and no other material's, passivant's or step's energy was checked. For HfO₂/SiO₂ on Si₀.₇₅Ge₀.₂₅(001), the HSE06 barrier for holes from amorphous HfO₂ into amorphous SiO₂, as a mean over its interfaces, is 0.54 eV (53%) under the median of 2 laboratories' measurements. "}, {"for": ["50%: a dangling bond on Si, backed by one Ge, one O and one Si, with Si₀.₅Ge₀.₅"], "about": "Plane-wave PAW DFT, with waves that fade out about a cutoff of 510 eV and end at 561, the one k-point (¼, ¼, ¼) and 0.01 eV of Gaussian smearing. A learned potential proposed each route, and r²SCAN and HSE06 each relaxed its ends and its elastic band, unless a member's note says otherwise. The other hybrids are single points on HSE06's path, and the other functionals on r²SCAN's. Each member has its own lowest route, so the partner atoms can differ, as well as what the series changes. A route has a start and an end. Each is this route's own local minimum, with the reactants or the products side by side, and their lowest form can lie well under it. A site alone was relaxed once from the clean stack's structure, with no search for lower forms. Against 10 measured activation energies of H₂'s reaction with dangling bonds and of the H's loss, with zero-point terms, HSE06 was 0.35 eV off on average (16% of their size). That missed our marks, but beat predicting no change between like cases. The others' mean misses were: HISS 0.36 eV (17%), r²SCAN 0.39 eV (18%). At the Si and Ge of a channel, its barriers counted from H₂ in the gas were on average 0.33 eV too low (21%), and its energies to free an H atom 0.48 eV too high (18%). Some of the measured barriers count from H₂ dissolved in the oxide, which could move that first error by 0.1 eV (6%) either way. Those are all in Si, SiGe, SiC or SiO₂, and no other material's, passivant's or step's energy was checked. For HfO₂/SiO₂ on Si₀.₅Ge₀.₅(001), the HSE06 barrier for holes from amorphous HfO₂ into amorphous SiO₂, as a mean over its interfaces, is 0.54 eV (53%) under the median of 2 laboratories' measurements. For HfO₂/SiO₂ on Si₀.₅Ge₀.₅(001), the HSE06 barrier for electrons from Si₀.₅Ge₀.₅ into amorphous SiO₂, as a mean over its interfaces, is 0.75 eV (24%) under one laboratory's measurement. "}], "members": [{"member": "0%: a dangling bond on Si, backed by two Si and one O, with Si", "note": "In r²SCAN another route's start, with the reactants placed otherwise, lies 0.30 eV under this one's, so the barrier from there is that much higher.", "HSE06": 0.19, "HISS": 0.28, "r²SCAN": 0.18}, {"member": "25%: a dangling bond on Si, backed by one Ge, one O and one Si, with Si₀.₇₅Ge₀.₂₅", "HSE06": 0.1, "HISS": 0.17, "r²SCAN": 0.07}, {"member": "50%: a dangling bond on Si, backed by one Ge, one O and one Si, with Si₀.₅Ge₀.₅", "HSE06": 0.09, "HISS": 0.18, "r²SCAN": 0.06}], "agreement": {"margin": 0.05, "all methods": {"on_each_member's_sign": {"agree": 3, "disagree": 0}, "on_each_pair's_order": {"agree": 2, "disagree": 0, "too_close_to_tell": 1}}, "HISS against HSE06": {"on_each_member's_sign": {"agree": 3, "disagree": 0}, "on_each_pair's_order": {"agree": 2, "disagree": 0, "too_close_to_tell": 1}, "mean_difference": 0.0833, "mean_absolute_difference_as_percent_of_the_mean_size": 65.8, "mean_absolute_difference_in_changes_between_members_as_percent_of_their_mean_size": 20.0}, "r²SCAN against HSE06": {"on_each_member's_sign": {"agree": 3, "disagree": 0}, "on_each_pair's_order": {"agree": 2, "disagree": 0, "too_close_to_tell": 1}, "mean_difference": -0.0233, "mean_absolute_difference_as_percent_of_the_mean_size": 18.4, "mean_absolute_difference_in_changes_between_members_as_percent_of_their_mean_size": 20.0}}}]}